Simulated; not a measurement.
{"material": "amorphous SiO₂/largely crystalline HfO₂ with an oxide layer of 75% Ti and 25% Tb", "family": "dipole layers between amorphous silica and largely crystalline hafnia", "design": {"dopant": "Tb", "codopant": "Ti", "share": 75}, "added_cations_1e14_per_cm2": {"Tb": 1.81, "Ti": 5.44}, "method": "Learned potentials made this structure. NEP89 quenched the two films, and PET-MAD relaxed them, and then, with every mass set to 25 u, melted the middle of the stack at 5000 K, held it at 3200 K for 4.5 ps, cooled it to 1400 K in 9 ps and then to 100 K, and relaxed it. r²SCAN in our DFT code at 500 eV (PAW, Γ point, dipole correction) then relaxed it for up to 12 steps, towards 0.12 eV/Å. Atoms tagged 0 stayed where the potentials put them, and those tagged 2 moved as one body. The undoped stacks' and crystalline oxides' values were calculated beforehand in our DFT code, with the same PAW files. A threshold shift is the vacuum step of a blank, which is the same stack with a layer of HfO₂, less this stack's. The learned potential is poor for open 4f shells, so it melted Y in place of Tb, and only the DFT relaxation tells the two apart. There Tb is trivalent, with its 4f electrons held in the core, so their levels are left out of the gap.", "check_against_measurements": "This method missed its check: for six elements, differences between mean shifts were 0.32 V off, where 0.25 was allowed and predicting no change gives 0.44. That supports a large change's direction, and not its size. The other quantities are unchecked. No measured shift was compared for Tb. Measured with Ti alone, in other stacks: about +0.25 V for 1 nm of its oxide (Maeng et al., Applied Physics Letters 96, 082905, 2010).", "limits": "There is no silicon channel, gate metal or fixed charge, and the layer was put at the interface by hand. The potentials have no explicit long-range electrostatics. PET-MAD's energies favour large dipoles more than r²SCAN's do, so it probably exaggerates differences between layers. The slab's free faces can set its gap. The melt's height is fixed by an assumed volume for each oxide, which the added thickness mostly repeats.", "note": "This is one small glass. Its step scatters from glass to glass by 0.6 to 1.2 V, depending on the layer, so only the mean of many is a prediction. A state's shares are as our DFT code divides it among the atoms, and another division would give other shares.", "caution": "Some of these results are doubtful; see the notes after them.", "zero_of_the_shifts": "The blank only adds HfO₂ to HfO₂, which should shift nothing, yet its vacuum step lies 0.26 ± 0.05 V from that of the stack with no layer, for an unknown cause. So the zero of these shifts is unsure by about that much, and those from the blank were mostly more negative than the measured ones. This layer's mean shift is negative from the blank and positive from the stack with no layer, so the calculation doesn't show which way it moves a threshold.", "threshold_shift_of_all_cells_V": {"mean": -0.127, "standard_error": 0.06, "cells": 128, "mean_from_the_stack_with_no_layer": 0.138}, "r2SCAN": {"vacuum_step_hafnia_less_silica_eV": -0.658, "slab_gap_eV": 2.964, "highest_filled_state_shares": {"Si": 0.0, "O": 0.95, "Hf": 0.05, "Ti": 0.0, "Tb": 0.0}, "lowest_empty_state_shares": {"Si": 0.01, "O": 0.18, "Hf": 0.02, "Ti": 0.79, "Tb": 0.0}, "threshold_shift_V": -0.735, "largest_force_left_eV_per_angstrom": 0.089, "dopants": {"Tb": {"effective_coordination_number": 6.01, "oxygen_bond_angstrom": 2.31, "share_of_its_oxygens_on_Si": 0.33, "share_of_its_oxygens_on_Hf": 0.42}, "Ti": {"effective_coordination_number": 4.26, "oxygen_bond_angstrom": 1.873, "share_of_its_oxygens_on_Si": 0.32, "share_of_its_oxygens_on_Hf": 0.56}}, "Si_O_Si_bridges": 43, "oxygens_on_one_Si": 11, "O_O_bonds": 0}, "structure_from_the_learned_potentials": {"cell_angstrom": [10.5, 10.5, 29.0], "elements": "Si O O O O O O O O O Si Si O Si O O O O O Si O O Si Si Si O O Si O O O O O Si Si Si Si O O O Si O Si O O Si O Si O O O O O O O Si Si O O Si O Si Si O O Si O O O O O Si Hf Hf O Hf Hf O O O Hf O Hf O O O O O O O O O O O Hf Hf O O O O O O O O O O O Hf O O O Hf O Hf Hf O Hf O O Hf O Hf Hf O O Hf O O Hf O O Hf Hf O Hf O O O Hf O Hf O O Hf O Ti O O O O Ti O O O O Ti Ti Ti O O Tb Tb O O O O Ti", "tags": "01001000000011111010000110011010001111010101011010101011001001100001111011121212221222222221112211222112122112121211121212221112211121211112122111111111111111111111111", "positions_angstrom": [[1.001, 0.464, 6.221], [0.891, 9.415, 9.992], [0.733, 9.462, 5.594], [10.414, 1.648, 5.879], [6.765, 1.285, 12.388], [9.079, 9.995, 8.558], [3.467, 5.588, 7.433], [7.79, 6.24, 5.233], [2.524, 7.428, 5.608], [0.857, 7.606, 7.546], [3.625, 1.691, 6.685], [9.263, 5.832, 5.816], [9.234, 1.971, 12.33], [9.381, 3.501, 16.331], [5.401, 5.289, 13.655], [7.458, 3.94, 12.078], [6.805, 6.554, 11.55], [1.061, 4.887, 7.782], [0.583, 0.14, 12.261], [0.24, 6.236, 8.176], [2.949, 3.075, 7.171], [9.174, 3.035, 7.912], [0.988, 7.881, 5.943], [7.855, 5.307, 11.259], [2.199, 4.033, 11.261], [4.939, 6.402, 5.285], [7.831, 2.153, 5.855], [0.171, 1.553, 11.569], [0.094, 6.563, 9.718], [4.55, 7.909, 7.365], [3.389, 4.12, 12.364], [6.599, 3.22, 7.912], [0.977, 0.293, 7.827], [2.572, 4.368, 8.045], [7.736, 2.387, 11.682], [0.052, 10.462, 9.085], [0.19, 6.44, 11.316], [7.46, 8.912, 10.384], [10.41, 6.859, 5.223], [5.573, 8.537, 12.254], [3.802, 6.824, 6.4], [7.8, 2.279, 10.083], [9.294, 2.764, 6.289], [7.946, 4.817, 9.693], [5.089, 1.95, 6.017], [6.127, 8.027, 10.788], [2.678, 4.085, 9.679], [7.906, 3.385, 8.89], [1.305, 2.698, 11.606], [3.947, 0.714, 7.918], [4.661, 0.388, 17.143], [9.305, 6.053, 7.44], [10.346, 1.279, 10.013], [6.349, 5.993, 7.395], [1.285, 5.314, 11.612], [3.766, 5.261, 13.498], [7.565, 9.588, 8.889], [6.233, 4.165, 5.458], [0.54, 7.873, 12.011], [6.339, 5.727, 5.788], [6.504, 0.295, 8.663], [4.942, 0.383, 9.184], [1.257, 9.292, 11.575], [2.498, 0.951, 5.773], [7.126, 8.416, 7.87], [6.422, 2.822, 6.326], [9.533, 4.225, 5.563], [9.269, 5.854, 11.793], [5.525, 7.092, 9.621], [5.268, 3.242, 17.336], [4.653, 1.37, 10.463], [5.906, 7.376, 8.1], [1.891, 5.333, 19.599], [9.019, 3.53, 19.57], [0.074, 0.33, 17.54], [8.846, 7.04, 23.348], [5.072, 6.958, 19.326], [1.842, 8.295, 21.764], [5.776, 1.677, 19.135], [1.845, 0.32, 21.959], [3.594, 9.707, 22.248], [5.344, 8.295, 21.766], [0.895, 9.377, 16.045], [0.098, 5.891, 23.772], [3.594, 3.084, 23.719], [8.845, 5.568, 21.962], [0.095, 8.33, 23.721], [5.343, 3.044, 21.762], [7.09, 3.083, 23.718], [7.094, 8.333, 23.723], [3.596, 0.644, 23.772], [9.173, 8.208, 18.375], [1.439, 8.342, 17.683], [3.557, 9.736, 20.02], [3.595, 4.456, 22.247], [0.095, 9.705, 22.25], [3.792, 2.689, 15.267], [7.413, 9.522, 14.31], [0.095, 3.082, 23.717], [7.094, 0.643, 23.777], [1.845, 3.045, 21.763], [2.289, 8.657, 14.78], [7.097, 4.127, 20.057], [3.595, 5.893, 23.775], [0.509, 6.88, 19.716], [8.844, 8.295, 21.766], [5.346, 0.319, 21.958], [8.916, 10.286, 18.892], [5.027, 7.866, 14.679], [5.344, 5.57, 21.959], [3.546, 4.238, 20.152], [7.094, 9.706, 22.252], [10.298, 2.461, 15.411], [1.846, 7.04, 23.346], [5.314, 3.575, 19.415], [2.29, 2.847, 17.504], [5.07, 0.138, 11.999], [8.844, 0.319, 21.963], [9.769, 9.958, 15.014], [5.345, 1.791, 23.346], [3.112, 6.992, 19.841], [8.844, 1.791, 23.348], [5.344, 7.041, 23.348], [7.093, 5.894, 23.772], [2.048, 0.65, 15.851], [5.351, 10.25, 19.207], [6.878, 6.779, 20.03], [0.095, 0.643, 23.773], [1.846, 1.792, 23.346], [0.1, 9.687, 20.124], [8.723, 1.63, 19.4], [1.762, 8.612, 19.62], [7.093, 4.456, 22.247], [0.266, 4.253, 20.203], [0.096, 4.456, 22.247], [7.158, 9.742, 20.056], [10.068, 3.108, 17.775], [7.911, 2.76, 16.26], [8.775, 7.095, 19.911], [1.847, 5.57, 21.956], [10.382, 6.478, 17.371], [3.591, 8.334, 23.718], [8.844, 3.045, 21.764], [3.502, 4.222, 16.687], [9.022, 5.508, 18.675], [3.896, 1.003, 15.464], [9.585, 5.055, 16.1], [7.846, 6.795, 13.974], [1.694, 5.446, 17.623], [2.824, 9.314, 11.965], [3.516, 8.418, 13.596], [4.214, 0.017, 13.824], [4.954, 9.511, 10.147], [5.302, 8.485, 18.146], [3.134, 5.14, 14.98], [0.9, 1.854, 16.881], [6.182, 6.915, 13.507], [6.401, 1.757, 17.003], [6.118, 1.134, 15.338], [4.699, 5.389, 18.183], [6.05, 9.256, 16.087], [8.333, 0.969, 14.499], [3.378, 6.727, 12.893], [10.347, 7.594, 15.702], [7.695, 7.918, 16.354], [7.35, 0.144, 17.497], [8.644, 8.212, 14.962]]}, "structure_after_r2SCAN": {"cell_angstrom": [10.5, 10.5, 29.0], "elements": "Si O O O O O O O O O Si Si O Si O O O O O Si O O Si Si Si O O Si O O O O O Si Si Si Si O O O Si O Si O O Si O Si O O O O O O O Si Si O O Si O Si Si O O Si O O O O O Si Hf Hf O Hf Hf O O O Hf O Hf O O O O O O O O O O O Hf Hf O O O O O O O O O O O Hf O O O Hf O Hf Hf O Hf O O Hf O Hf Hf O O Hf O O Hf O O Hf Hf O Hf O O O Hf O Hf O O Hf O Ti O O O O Ti O O O O Ti Ti Ti O O Tb Tb O O O O Ti", "tags": "01001000000011111010000110011010001111010101011010101011001001100001111011121212221222222221112211222112122112121211121212221112211121211112122111111111111111111111111", "positions_angstrom": [[1.001, 0.464, 6.221], [0.891, 9.399, 9.981], [0.733, 9.462, 5.594], [10.414, 1.648, 5.879], [6.779, 1.263, 12.372], [9.079, 9.995, 8.558], [3.467, 5.588, 7.433], [7.79, 6.24, 5.233], [2.524, 7.428, 5.608], [0.857, 7.606, 7.546], [3.625, 1.691, 6.685], [9.263, 5.832, 5.816], [9.246, 1.952, 12.31], [9.433, 3.427, 16.272], [5.438, 5.223, 13.626], [7.474, 3.923, 12.072], [6.824, 6.541, 11.532], [1.061, 4.887, 7.782], [0.605, 0.124, 12.251], [0.24, 6.236, 8.176], [2.949, 3.075, 7.171], [9.174, 3.035, 7.912], [0.988, 7.881, 5.943], [7.87, 5.29, 11.256], [2.211, 4.013, 11.245], [4.939, 6.402, 5.285], [7.831, 2.153, 5.855], [0.186, 1.538, 11.563], [0.091, 6.561, 9.715], [4.55, 7.909, 7.365], [3.414, 4.077, 12.331], [6.599, 3.22, 7.912], [0.977, 0.293, 7.827], [2.572, 4.368, 8.045], [7.746, 2.37, 11.673], [0.054, 10.452, 9.085], [0.206, 6.42, 11.31], [7.47, 8.906, 10.381], [10.41, 6.859, 5.223], [5.579, 8.52, 12.24], [3.802, 6.824, 6.4], [7.802, 2.272, 10.073], [9.294, 2.764, 6.289], [7.955, 4.814, 9.686], [5.089, 1.95, 6.017], [6.134, 8.021, 10.778], [2.692, 4.07, 9.666], [7.906, 3.385, 8.89], [1.315, 2.684, 11.596], [3.947, 0.714, 7.918], [4.658, 0.328, 17.129], [9.305, 6.053, 7.44], [10.357, 1.269, 10.008], [6.349, 5.993, 7.395], [1.309, 5.301, 11.59], [3.804, 5.207, 13.466], [7.565, 9.588, 8.889], [6.233, 4.165, 5.458], [0.551, 7.856, 12.003], [6.339, 5.727, 5.788], [6.504, 0.295, 8.663], [4.941, 0.377, 9.188], [1.267, 9.272, 11.56], [2.498, 0.951, 5.773], [7.126, 8.416, 7.87], [6.422, 2.822, 6.326], [9.533, 4.225, 5.563], [9.288, 5.828, 11.784], [5.529, 7.081, 9.618], [5.296, 3.166, 17.308], [4.64, 1.346, 10.474], [5.906, 7.376, 8.1], [1.937, 5.228, 19.559], [9.067, 3.443, 19.517], [0.105, 0.246, 17.503], [8.891, 6.924, 23.295], [5.113, 6.893, 19.294], [1.887, 8.178, 21.711], [5.827, 1.602, 19.089], [1.89, 0.204, 21.906], [3.64, 9.59, 22.194], [5.389, 8.178, 21.713], [0.898, 9.298, 16.018], [0.143, 5.774, 23.719], [3.64, 2.967, 23.666], [8.89, 5.452, 21.909], [0.14, 8.214, 23.668], [5.388, 2.928, 21.709], [7.136, 2.966, 23.665], [7.139, 8.217, 23.67], [3.641, 0.527, 23.719], [9.207, 8.108, 18.329], [1.499, 8.255, 17.628], [3.603, 9.631, 19.976], [3.64, 4.339, 22.194], [0.14, 9.589, 22.197], [3.821, 2.65, 15.224], [7.415, 9.453, 14.248], [0.14, 2.966, 23.664], [7.139, 0.527, 23.724], [1.89, 2.929, 21.71], [2.254, 8.57, 14.7], [7.146, 4.029, 20.007], [3.64, 5.776, 23.722], [0.557, 6.772, 19.63], [8.889, 8.178, 21.713], [5.392, 0.203, 21.905], [8.953, 10.192, 18.861], [5.019, 7.808, 14.639], [5.389, 5.453, 21.906], [3.596, 4.143, 20.095], [7.139, 9.589, 22.199], [10.344, 2.376, 15.362], [1.891, 6.924, 23.293], [5.362, 3.495, 19.381], [2.347, 2.746, 17.464], [5.07, 0.105, 12.002], [8.889, 0.202, 21.91], [9.768, 9.889, 14.997], [5.39, 1.674, 23.293], [3.149, 6.888, 19.792], [8.89, 1.675, 23.294], [5.389, 6.924, 23.295], [7.138, 5.778, 23.719], [2.064, 0.565, 15.803], [5.395, 10.178, 19.174], [6.918, 6.677, 19.99], [0.14, 0.527, 23.72], [1.891, 1.676, 23.293], [0.138, 9.577, 20.072], [8.76, 1.552, 19.301], [1.811, 8.506, 19.569], [7.138, 4.34, 22.194], [0.315, 4.147, 20.15], [0.141, 4.34, 22.194], [7.203, 9.654, 20.008], [10.117, 3.039, 17.715], [7.957, 2.696, 16.209], [8.812, 6.991, 19.862], [1.892, 5.454, 21.903], [10.437, 6.384, 17.329], [3.636, 8.218, 23.665], [8.889, 2.928, 21.711], [3.528, 4.18, 16.664], [9.07, 5.409, 18.618], [3.906, 0.964, 15.462], [9.648, 4.98, 16.036], [7.855, 6.732, 13.949], [1.766, 5.341, 17.572], [2.838, 9.286, 11.934], [3.514, 8.357, 13.554], [4.236, -0.055, 13.827], [4.964, 9.495, 10.136], [5.353, 8.417, 18.115], [3.169, 5.097, 14.947], [0.94, 1.773, 16.842], [6.194, 6.868, 13.484], [6.447, 1.698, 16.983], [6.136, 1.072, 15.322], [4.755, 5.338, 18.126], [6.034, 9.214, 16.04], [8.338, 0.919, 14.47], [3.44, 6.669, 12.831], [10.348, 7.532, 15.686], [7.694, 7.875, 16.321], [7.366, 0.07, 17.464], [8.647, 8.158, 14.935]]}, "notes_on_the_results": {"known_limit": "Where our DFT code holds a lanthanide's 4f shell in the core, it uses pslibrary's PAW files with an added f projector. That projector was set by agreement with VASP, so a repeat in VASP isn't wholly independent. "}, "run_times": ["melt and quench of 2 cells with the learned potential PET-MAD, 64 runs (167 atoms): 2,082 to 5,155 s each on 4 vCPUs (AMD EPYC, Intel Xeon).", "r²SCAN relaxation in our DFT code, 128 runs (167 atoms): 120 to 1,335 s each on 16 vCPUs (AMD EPYC, Intel Xeon).", "HSE06 single point in our DFT code, 4 runs (167 atoms): 457 to 1,070 s each on 16 vCPUs (AMD EPYC, Intel Xeon)."]}